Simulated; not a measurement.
{"material": "amorphous Zr₆₃Si₃₇", "family": "amorphous metals", "design": {"base": "Zr", "second": "Si", "second_percent": 37, "third": null, "third_percent": 0, "fourth": null, "fourth_percent": 0}, "nominal_atomic_percent": {"Si": 37.0, "Zr": 63.0}, "method": "One cell of this glass, which learned potentials quenched from the melt and DFT then relaxed. One cell's values scatter about the glass's. So fast a quench leaves more disorder than a real glass has, and the composition may really crystallise or unmix. VASP then calculated the cells in r²SCAN at one k-point, without spin. A cell counts as relaxed if no force is over 0.15 eV/Å. For the moduli, our DFT code relaxed the atoms of this cell further, to a tolerance of 0.01 eV/Å, in r²SCAN at one k-point, at VASP's volume and with spin treated as in VASP. Atoms moved by up to 0.19 Å, so the moduli are of a slightly different structure from the other values'. Our DFT code then relaxed the atoms again under each of six strains, at ±1%. A cell gives no moduli if an atom then moves by over 0.15 Å. One k-point is coarse for a metal, so a finer mesh could move the moduli either way. The moduli are Voigt's averages, an upper bound. Neighbours are counted within the mean of their solid-angle shells, and their means are over the atoms. The mean bond length averages each kind of bond's median. The formation energy is from the elements' crystals and molecules, whose runs had their own cutoff and k-meshes, with no correction.", "check_against_measurements": {"summary": "Against measurements on amorphous metals, this method's mean error, and its root-mean-square error in a change, were: density 3% high and 9% (31 cases); Young's modulus 9% low and 17% (58 cases, and 2 with no value). Over amorphous materials of all sorts, they were 1% high and 2% for 50 bond lengths, and 1% high and 13% for 53 coordination numbers. No formation energy or thermal conductivity was compared. Magnetisations were compared almost only for alloys rich in Fe, Co and Ni. The spins start parallel, so a dilute alloy can keep a moment here and really be no ferromagnet, as Co₄₅Y₅₅ did, with 0.12 T. Moduli for which DFT relaxed the atoms under strain, as here, weren't compared with measurements. In those that were, a learned potential proposed how the atoms shift, which relaxes them less fully, and so gives stiffer values. So this record's method is probably further below measured moduli, on average, than that comparison shows.", "properties": {"density": {"bar": "missed, with an error in a change of 9%, against a bar of 5.5% and 80% for predicting no change", "least_change_taken_as_resolved": "10%"}, "Young's modulus": {"bar": "unchecked", "least_change_taken_as_resolved": "22%"}}}, "atoms_in_the_cell": {"Si": 37, "Zr": 63}, "density_g_per_cm3": 5.731, "youngs_modulus_gpa": 120.362, "mean_coordination": 11.86, "mean_bond_length_angstrom": 3.045, "formation_energy_ev_per_atom": -0.598, "bulk_modulus_gpa": 118.499, "shear_modulus_gpa": 45.225, "failures": [], "structure_from_the_learned_potential": {"cubic_cell_side_angstrom": 12.539, "positions_angstrom": {"Si": [[7.686, 5.192, 11.997], [10.221, 11.682, 2.101], [1.944, 3.518, 9.591], [11.136, 4.264, 4.567], [7.311, 5.943, 4.314], [0.795, 7.123, 2.47], [2.747, 4.738, 1.5], [6.437, 2.764, 7.057], [5.759, 11.009, 7.169], [4.804, 5.262, 2.658], [3.139, 10.52, 2.428], [10.158, 0.856, 6.677], [5.597, 9.289, 3.027], [1.093, 1.741, 2.397], [3.91, 5.779, 6.783], [12.373, 11.332, 4.433], [4.081, 2.819, 10.378], [11.529, 6.514, 8.074], [1.406, 6.839, 9.505], [2.052, 0.893, 6.924], [0.865, 10.68, 9.97], [4.318, 7.121, 12.066], [2.444, 7.527, 6.006], [3.649, 11.351, 10.89], [8.326, 4.302, 7.663], [0.491, 12.489, 11.834], [7.768, 12.494, 10.223], [7.256, 9.253, 12.344], [6.298, 1.998, 3.786], [9.679, 8.393, 4.604], [10.404, 2.972, 10.394], [9.999, 3.392, 2.522], [6.321, 1.743, 1.331], [11.764, 9.407, 5.535], [7.441, 8.506, 8.275], [11.195, 10.283, 9.136], [11.748, 7.055, 0.739]], "Zr": [[9.717, 11.162, 4.873], [0.131, 4.302, 2.289], [5.005, 4.453, 12.513], [8.61, 1.912, 8.535], [3.474, 7.615, 1.983], [6.5, 6.045, 7.186], [8.564, 1.075, 2.748], [0.836, 8.788, 7.737], [1.326, 9.313, 0.507], [10.697, 0.215, 10.168], [6.498, 7.125, 1.5], [0.392, 11.656, 1.927], [12.302, 4.805, 10.157], [4.847, 9.974, 0.374], [4.882, 7.226, 4.664], [12.386, 11.712, 7.107], [2.163, 0.785, 9.818], [6.44, 3.946, 9.69], [11.061, 10.499, 12.303], [9.261, 5.801, 9.645], [8.242, 9.763, 2.424], [12.24, 6.734, 5.153], [7.186, 9.135, 5.54], [10.414, 4.658, 0.086], [5.546, 12.05, 2.814], [2.226, 12.479, 4.248], [7.374, 0.325, 5.711], [3.787, 5.598, 9.677], [5.286, 0.78, 11.681], [1.244, 2.944, 5.159], [8.124, 2.379, 11.84], [1.343, 5.176, 7.363], [2.964, 8.781, 10.428], [4.543, 8.383, 7.739], [11.142, 1.517, 0.716], [4.489, 0.892, 5.663], [5.985, 10.415, 9.931], [9.422, 6.147, 6.112], [11.376, 1.397, 4.104], [9.234, 7.542, 0.042], [5.2, 4.086, 5.005], [1.509, 9.162, 4.083], [4.122, 10.172, 5.168], [10.055, 8.671, 7.405], [3.089, 11.079, 8.076], [8.94, 9.641, 10.336], [3.791, 2.554, 2.642], [1.6, 6.214, 12.2], [11.793, 7.961, 10.591], [10.917, 3.855, 7.23], [7.33, 4.142, 2.166], [3.666, 3.133, 7.589], [2.47, 5.492, 4.169], [8.466, 3.399, 5.06], [5.57, 0.768, 8.679], [12.534, 2.128, 8.295], [9.811, 6.205, 2.871], [8.027, 11.89, 0.24], [2.864, 0.103, 0.752], [8.591, 11.278, 7.87], [1.717, 2.865, 12.264], [6.447, 7.269, 10.551], [11.342, 9.141, 2.649]]}}, "structure_relaxed_by_dft": {"cubic_cell_side_angstrom": 12.528, "positions_angstrom": {"Si": [[7.638, 5.187, 12.015], [10.274, 11.659, 2.138], [1.901, 3.521, 9.56], [11.16, 4.253, 4.581], [7.332, 5.92, 4.376], [0.811, 7.089, 2.472], [2.699, 4.752, 1.514], [6.446, 2.774, 7.026], [5.762, 10.977, 7.146], [4.749, 5.268, 2.661], [3.152, 10.511, 2.416], [10.097, 0.862, 6.569], [5.591, 9.258, 3.02], [1.088, 1.747, 2.428], [3.892, 5.766, 6.803], [12.351, 11.328, 4.382], [4.042, 2.845, 10.371], [11.55, 6.559, 8.127], [1.348, 6.849, 9.522], [2.073, 0.891, 6.931], [0.859, 10.751, 9.996], [4.307, 7.16, 12.081], [2.422, 7.507, 6.013], [3.666, 11.34, 10.906], [8.355, 4.308, 7.669], [0.569, 0.057, 11.838], [7.823, 12.438, 10.196], [7.243, 9.216, 12.341], [6.29, 1.974, 3.774], [9.704, 8.365, 4.588], [10.326, 3.057, 10.25], [9.952, 3.371, 2.551], [6.259, 1.723, 1.296], [11.769, 9.409, 5.52], [7.448, 8.47, 8.267], [11.173, 10.341, 9.145], [11.713, 6.84, 0.777]], "Zr": [[9.71, 11.12, 4.865], [0.095, 4.288, 2.258], [4.964, 4.465, 12.512], [8.587, 1.886, 8.495], [3.473, 7.644, 2.016], [6.467, 5.999, 7.178], [8.537, 1.025, 2.681], [0.84, 8.813, 7.77], [1.38, 9.343, 0.495], [10.751, 0.282, 10.192], [6.507, 7.105, 1.521], [0.482, 11.621, 1.889], [12.278, 4.835, 10.255], [4.849, 9.939, 0.362], [4.873, 7.2, 4.67], [12.377, 11.713, 7.083], [2.188, 0.813, 9.797], [6.416, 3.96, 9.675], [11.149, 10.622, 12.232], [9.232, 5.845, 9.648], [8.219, 9.789, 2.432], [12.279, 6.74, 5.169], [7.194, 9.044, 5.506], [10.31, 4.553, 0.102], [5.575, 12.004, 2.819], [2.237, 12.446, 4.214], [7.35, 0.306, 5.707], [3.766, 5.603, 9.684], [5.341, 0.775, 11.535], [1.234, 2.873, 5.218], [8.089, 2.354, 11.792], [1.337, 5.191, 7.382], [2.944, 8.786, 10.404], [4.513, 8.402, 7.698], [11.149, 1.493, 0.76], [4.477, 0.912, 5.636], [6.001, 10.383, 9.909], [9.454, 6.141, 6.128], [11.308, 1.375, 4.046], [9.222, 7.514, 0.03], [5.173, 4.079, 4.988], [1.513, 9.152, 4.067], [4.119, 10.183, 5.144], [10.074, 8.691, 7.391], [3.102, 11.083, 8.071], [8.938, 9.62, 10.351], [3.767, 2.587, 2.661], [1.63, 6.261, 12.187], [11.707, 7.988, 10.623], [10.939, 3.932, 7.292], [7.257, 4.135, 2.188], [3.694, 3.153, 7.591], [2.451, 5.441, 4.212], [8.453, 3.371, 5.048], [5.593, 0.744, 8.614], [12.446, 2.104, 8.261], [9.782, 6.163, 2.894], [8.01, 11.839, 0.229], [2.992, 0.161, 0.749], [8.625, 11.266, 7.856], [1.657, 2.842, 12.261], [6.433, 7.244, 10.555], [11.338, 9.086, 2.587]]}}, "run_times": ["tight r²SCAN relaxation in our DFT code, 6 runs (100 atoms): 19 to 48 s each on 16 vCPUs (AMD EPYC).", "r²SCAN relaxations in our DFT code at a strain of each sign, 20 runs (100 atoms): 40 to 115 s each on 16 vCPUs (AMD EPYC, Intel Xeon)."]}